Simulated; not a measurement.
{"step": "cyclo[SiSiSi]* → SiSiSi*", "face": "Rh(111)", "about": "Part of a survey of atoms and small clusters of C, B, Si and P, some with N or O, which a precursor or co-reactant might leave in the thermal atomic layer deposition of Rh on itself. The slab was cut from the crystal at rev-vdW-DF2's lattice (a = 3.811 Å), and is 6.6 Å thick, with its lowest 50% of atoms held. In rev-vdW-DF2's tests of this slab with Cl, CO and an adatom, a finer k-mesh than the energies' moved an energy of adsorption by up to 0.01 eV (0.6%), a wider cell (where the site was the same) by 0.04 eV (2.1%), and more held layers by 0.06 eV (3.0%), where the percentages are of those energies' mean size. The clean slab has no moment in rev-vdW-DF2, but r²SCAN+rVV10 has a magnetic state that is 3 meV an atom lower, which isn't used.", "method": "Plane-wave PAW DFT in our DFT code. rev-vdW-DF2 made the structures and vibrations, from starts that learned potentials proposed, and r²SCAN+rVV10, optB88-vdW and RPBE are single points on those structures. optB88-vdW is close kin to rev-vdW-DF2, so their agreement shows little, and RPBE has no dispersion, so it binds large fragments too weakly. A star marks what is adsorbed. Each fragment is alone in its cell on a clean face, where a film that grows is crowded and rough. Energies are electronic, with no zero-point energy unless they say so. The slab is Rh64, with its lowest 32 atoms held, in a cell of 1.01 nm² by 22.5 Å, with a dipole correction. Its k-mesh is 2×2 shifted for structures and 3×3 shifted for energies, which are extrapolated from a Gaussian smearing of 0.2 eV. Each energy had a search for lower electronic states. rev-vdW-DF2's also tested for a magnet, and the other methods have spin only where it found one. Reactants and products are each at their lowest found, and apart, from runs that aren't among those timed here.", "search": "The learned potential PET-MAD began 36 scans and 80 guesses with the bonds half made, and refined the lowest.", "known_errors": ["Against 9 binding energies of H, O and small molecules on Ru, Rh and Ir, derived from measurements, the mean absolute error was 0.33 eV (29% of the mean size) in rev-vdW-DF2, 0.49 (43%) in r²SCAN+rVV10, 0.33 (29%) in optB88-vdW and 0.29 (25%) in RPBE. In rev-vdW-DF2, all of them were too strong. RPBE's error is mostly that of NH₃ and two alkanes, which it binds too weakly or not at all. In rev-vdW-DF2, 7 differences between them of over 0.2 eV (0.61 on average) were 25% off, and 100% had the right sign. So rev-vdW-DF2 missed our pass mark (0.2 eV and 25%, with differences under 50% off and 85% right in sign). Trends between faces are barely tested. No measured case had a halogen, a precursor or a large ligand, or was on Mo or a compound.", "No measured case had B, Si, P, a bare cluster or a C–C scission, and the error in an energy of formation grows with each atom.", "A random 162 steps were searched again on PET-MAD alone, about three times as hard and from another seed. In rev-vdW-DF2 its top was over 0.1 eV lower (about 14% of a typical barrier) in 24, and that much higher in 11. Only 10 of the lower ones were converged saddles that lead to the products, and those were at most 0.5 eV lower.", "As a test of the program alone, VASP made r²SCAN+rVV10 single points on the same structures for 1099 steps of smaller fragments without spin. Its barriers differed from our DFT code's by a mean 0.004 eV (0.6% of their mean size), and by at most 0.03."], "outcome": "Its barrier is unknown, which doesn't show that the step is slow. The search with the potential found no path from these reactants to these products.", "reaction_energy_eV": {"rev-vdW-DF2": 0.06, "r²SCAN+rVV10": 0.09, "optB88-vdW": 0.04, "RPBE": 0.13, "range": "0.09 eV, of values near zero (0.05 eV without RPBE)", "signs": "agree"}, "doubts": ["Some of these results are doubtful; see the notes after them."], "notes_on_the_results": {"doubts": ["cyclo[SiSiSi]* has Si and Si 2.82 Å apart, well beyond a single bond, so they're neighbours with at most a weak bond, and parting them may be no more than a hop.", "SiSiSi* has Si and Si 2.81 Å apart, well beyond a single bond, so they're neighbours with at most a weak bond, and parting them may be no more than a hop."]}, "run_times": ["a search for a fragment's poses with the learned potential PET-MAD (67 atoms): 531 s on 16 vCPUs (Intel Xeon).", "a search for a step's saddles with the learned potential PET-MAD (67 atoms): 402 s on 16 vCPUs (Intel Xeon)."]}